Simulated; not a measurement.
{"formula": "MgCd2O3", "space_group": "Cmc2_1", "property": "surface energy and band edges", "of": {"face": "(3 1 0)", "termination": "O, with MgCd2O2 at 0.19 Å beneath it as cut"}, "method": {"name": "r²SCAN on a slab, with HSE06 for the band edges that are marked so", "program": "dft", "known_error": "In our tests on ten faces, ionisation energies were on average 0.4 eV off in HSE06 and 0.8 in r²SCAN, and up to 1.1 and 1.7 too low (MgO), and seven faces' affinities 0.3 and 0.4 eV off on average, and up to 0.9 and 1.2; the surface energy is untested."}, "notes": ["The band edges are the crystal's own, and leave out the face's states in the gap.", "The cut breaks 7.0 Cd–O (2.19 to 2.20 Å) and 3.5 Mg–O (1.97 Å) bonds per nm², for the two new faces together.", "The slab is bare and stoichiometric. A learned potential (PET-OMat) chose its cut and starting positions, from which r²SCAN relaxed it, with its middle held. A reconstruction may have been missed.", "The remaining notes are on the crystal's structure and ground state.", "The gap of an oxide of Zn, Cd, In or tetravalent Sn in r²SCAN is often half the real one."], "structure": {"cell": {"a": 10.557, "b": 6.084, "c": 5.445}, "sites": [["Mg", "4a", 0, 0.1609, 0], ["Cd", "8b", 0.1628, 0.3277, 0.4904], ["O", "4a", 0, 0.1365, 0.3602], ["O", "8b", 0.1534, 0.3209, 0.9004]], "relaxed_in": "r²SCAN", "starting_structure": "a calculated one from the Alexandria database", "slab": {"atoms": 72, "thickness_A": 18.3, "surface_cell": {"a": 5.44, "b": 10.54, "gamma": 90.0}}}, "values": {"surface_energy_J_per_m2": 1.09, "ionisation_energy_eV": 6.0, "electron_affinity_eV": 4.7, "ionisation_energy_hse06_eV": 6.65, "electron_affinity_hse06_eV": 4.38, "gap_at_face_eV": 0.99, "filled_surface_states_above_valence_top_eV": 0.31, "tensile_surface_stress_averaged_over_directions_N_per_m": -1.2, "outer_atoms_move_out_from_slab_middle_A": {"O": -0.01}}, "ground_state": {"method": "r²SCAN", "program": "dft", "energy_above_hull_meV_per_atom": 85, "magnetic_order": "none"}, "run_times": {"this_property": ["The learned potential PET-OMat, first guess at the structure, which DFT may not use (12 atoms): 11 s on 4 vCPUs (AMD EPYC).", "The learned potential PET-OMat, screening and relaxations of candidate slabs, 4 runs (at most 128 atoms): from 64 s (1 face) to 4.9 min (13 faces) on 16 vCPUs, summing to 8.5 min.", "r²SCAN relaxation in a fixed cell, 2 runs (24 atoms, 9 k-points, cell with vacuum): 21 s (5 steps) and 22 s (4 steps) on 4 vCPUs.", "r²SCAN relaxation in a fixed cell, 4 runs (cell with vacuum): from 22 s (36 atoms, 9 k-points, 4 steps) to 57 s (72 atoms, 6 k-points, 5 steps) on 16 vCPUs (AMD EPYC), summing to 2.2 min.", "r²SCAN single point, 11 runs: from 5 s (12 atoms, 64 k-points) to 60 s (36 atoms, 16 k-points, cell with vacuum) on 4 vCPUs, summing to 5.0 min.", "r²SCAN single point, 10 runs: from 21 s (36 atoms, 16 k-points, cell with vacuum) to 3.9 min (72 atoms, 54 k-points, cell with vacuum) on 16 vCPUs (AMD EPYC), summing to 9.7 min.", "r²SCAN single point with band energies, 3 runs (cell with vacuum): from 45 s (36 atoms, 16 k-points, bands at 22 k-points) to 1.8 min (72 atoms, 8 k-points, bands at 18 k-points) on 16 vCPUs (AMD EPYC), summing to 3.6 min.", "r²SCAN single point with band energies, 2 runs (12 atoms, bands at 1 k-point): 9 s (48 k-points) and 12 s (90 k-points) on 4 vCPUs (AMD EPYC).", "HSE06 single point with band energies (12 atoms, 90 k-points, bands at 1 k-point): 80 s on 16 vCPUs (Intel Xeon).", "HSE06 single point, 3 runs (6 k-points, cell with vacuum): from 2.1 min (24 atoms) to 27 min (48 atoms) on 16 vCPUs (AMD EPYC), summing to 31 min.", "Together these used 16 vCPU-hours.", "These runs were for 5 cuts of its faces together."]}}